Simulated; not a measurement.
{"material": "amorphous Al₀.₇Y₀.₃O₁.₅ on monolayer WSe₂", "family": "amorphous insulators on monolayer channels", "design": {"channel": "WSe2", "host": "Al", "guest": "Y", "share": 0.3, "nitrogen": 0}, "what": "one periodic stack of amorphous Al₀.₇Y₀.₃O₁.₅ and monolayer WSe₂, with two interfaces", "formula": "Al38W12Y16H8O85Se24", "method": "A stack is periodic, with one perfect trigonal prismatic sheet of 12 formula units between the two faces of a film of the insulator. The film was melted and quenched alone by the learned potential PET-MAD, with every mass set to 25 u, and four hydrogens on each face, which extra anions balance (two H₂O in an oxide). Restraints kept it within 21 Å, the anions apart, and each hydrogen on an anion near its face. That potential, with D3's dispersion, laid the sheet on the film and set the stack's height. Then r²SCAN+rVV10 relaxed its atoms for up to about eight steps at Γ, and r²SCAN at one other k-point lined up the sheet and the film's middle by the potentials at their atoms. The insulator's edges are medians over 6 cells of the glass alone, which PET-MAD quenched and r²SCAN relaxed. They are from PBE0 with 1/ε∞ of exact exchange, in one snapshot of PET-MAD's zero-point and 300 K vibrations. The sheet is cut from the 2H crystal, as r²SCAN+rVV10 relaxes that. Its edges are the free sheet's in HSE06, each moved as spin–orbit coupling moves r²SCAN's. The code is our DFT code, but for the crystal, the spin–orbit shifts and the glass's ε∞, which are VASP's.", "check_against_measurements": {"summary": "This method failed its check, against 20 barriers for holes by photoemission on MoS₂ and WS₂ of one or more layers. A change of insulator was 1.31 eV off (root mean square), where 0.5 was allowed and predicting no change gives 1.28. The values were 1.0 eV off, and the worst, one each of TiO₂ and ZnO, 2.5 eV. Three changes of channel on silica were 0.95 eV off, against 0.57. Six conduction edges by internal photoemission were from 0.4 eV too low to 1.4 eV too high. These figures are from before hydrogen was tethered to the anions in the melt. The channel's gap, which the barrier for electrons subtracts, is unchecked, as are the density, the permittivity and the bonds.", "properties": {}}, "caveats": ["The barriers rest on the dipoles of the film's faces, which the potential and the assumed amount of hydrogen set, and the standard errors leave that out. The potential feels no long-range field, and nothing keeps a film unpolarised. So a stack's barriers are for the film's middle, between faces whose own can differ by 2 eV. An insulator that is grown on a sheet may meet it quite differently, and its screening of the sheet's gap isn't included.", "A stack has a gap if r²SCAN gives it over 0.3 eV at its one k-point. The others are averaged in, and the mean is unsound if they are the majority.", "By our own rule, a cell is partly crystallised if its cations' strongest Bragg peak is over half a perfect crystal's. Glassy ones have 0.15 to 0.4 of it, and some lie between.", "The hybrid's gaps of these glasses can miss those of real films by about 2 eV either way. Silica's is 9.9 eV against a measured 8.9 (Afanas'ev and Stesmans, 2000).", "The quick quench leaves defects in some films, such as molecules of water, or silicon with under four anions."], "this_stack": {"electron_barrier_ev": 1.947, "hole_barrier_ev": 2.868, "r2scan_gap_at_one_k_point_ev": 2.253}, "mean_of_all_stacks": {"electron_barrier_ev": 1.811, "hole_barrier_ev": 3.004, "percent_with_a_gap": 100.0}, "partly_crystallised": false, "strongest_bragg_peak_of_the_cations": 0.222, "closest_pair_across_without_hydrogen": {"atoms": "Se–O", "angstrom": 2.9}, "hydrogens_on_no_anion": 0, "oxygens_with_two_or_more_hydrogens": 1, "quench_ps": 14.4, "structure_from_learned_potential": {"lattice_angstrom": [[11.424, 0.0, 0.0], [-5.712, 9.894, 0.0], [0.0, 0.0, 26.507]], "sites_fractional": [["W", 0.171, 0.6845, 0.0651], ["Se", 0.836, 0.3508, 0.0017], ["Se", 0.8375, 0.3504, 0.1275], ["W", 0.3392, 0.0181, 0.0656], ["Se", 0.0032, 0.6844, 0.0028], ["Se", 0.0039, 0.6842, 0.1279], ["W", 0.1705, 0.1865, 0.0655], ["Se", 0.8371, 0.8509, 0.0026], ["Se", 0.8373, 0.8517, 0.1271], ["W", 0.3375, 0.5174, 0.0651], ["Se", 0.0042, 0.1842, 0.0018], ["Se", 0.0028, 0.186, 0.127], ["W", 0.5037, 0.8511, 0.0652], ["Se", 0.1723, 0.5186, 0.002], ["Se", 0.1696, 0.517, 0.1274], ["W", 0.5027, 0.3495, 0.0658], ["Se", 0.1722, 0.0197, 0.0041], ["Se", 0.1706, 0.0181, 0.1276], ["W", 0.6696, 0.6842, 0.0651], ["Se", 0.3377, 0.3509, 0.0025], ["Se", 0.3366, 0.3514, 0.1286], ["W", 0.8371, 0.0186, 0.0649], ["Se", 0.504, 0.6844, 0.0023], ["Se", 0.5032, 0.6842, 0.1279], ["W", 0.6698, 0.1841, 0.065], ["Se", 0.3375, 0.8515, 0.0025], ["Se", 0.3369, 0.8504, 0.1281], ["W", 0.8369, 0.5168, 0.0653], ["Se", 0.5035, 0.1843, 0.0024], ["Se", 0.5044, 0.1838, 0.1287], ["W", 0.0034, 0.8507, 0.0655], ["Se", 0.6688, 0.516, 0.0037], ["Se", 0.6708, 0.5181, 0.128], ["W", 0.0036, 0.3515, 0.064], ["Se", 0.6702, 0.0174, 0.0022], ["Se", 0.6707, 0.0179, 0.1278], ["Al", 0.7721, 0.1192, 0.7482], ["Al", 0.3146, 0.1328, 0.6957], ["O", 0.7969, 0.0977, 0.3162], ["O", 0.6736, 0.8278, 0.3334], ["Al", 0.2277, 0.1591, 0.3509], ["Al", 0.781, 0.9135, 0.6996], ["Al", 0.7748, 0.5922, 0.5857], ["O", 0.7613, 0.1712, 0.523], ["Al", 0.1697, 0.871, 0.5172], ["O", 0.9015, 0.1318, 0.7089], ["Al", 0.3342, 0.4287, 0.7862], ["Al", 0.2448, 0.33, 0.6749], ["O", 0.2302, 0.76, 0.5309], ["O", 0.6947, 0.9449, 0.7522], ["O", 0.4786, 0.8596, 0.2868], ["O", 0.4962, 0.0241, 0.5746], ["O", 0.3774, 0.884, 0.3697], ["O", 0.7947, 0.3382, 0.445], ["Al", 0.4299, 0.2208, 0.8131], ["O", 0.1616, 0.7411, 0.8067], ["O", 0.35, 0.4316, 0.5623], ["O", 0.2928, 0.9487, 0.465], ["Al", 0.8273, 0.5239, 0.6959], ["Y", 0.5844, 0.7935, 0.6124], ["O", 0.5177, 0.9065, 0.6685], ["Y", 0.6768, 0.4604, 0.4492], ["O", 0.7394, 0.4809, 0.533], ["O", 0.1643, 0.9803, 0.5646], ["Al", 0.3375, 0.6376, 0.4217], ["O", 0.2571, 0.2779, 0.4824], ["O", 0.2038, 0.9702, 0.7191], ["O", 0.8177, 0.7109, 0.8006], ["O", 0.3876, 0.3088, 0.3289], ["Al", 0.4352, 0.1338, 0.4433], ["O", 0.6308, 0.7431, 0.6912], ["Y", 0.3052, 0.1996, 0.5565], ["O", 0.6915, 0.8377, 0.2361], ["Al", 0.3723, 0.9246, 0.3043], ["O", 0.4787, 0.5772, 0.7643], ["O", 0.6198, 0.5647, 0.369], ["Al", 0.9906, 0.4092, 0.6513], ["Al", 0.9562, 0.7737, 0.4296], ["Al", 0.4246, 0.9633, 0.6335], ["Al", 0.9351, 0.8001, 0.754], ["O", 0.6757, 0.5133, 0.7242], ["O", 0.4953, 0.1027, 0.3119], ["O", 0.8904, 0.7867, 0.3132], ["O", 0.8664, 0.2647, 0.6168], ["O", 0.8578, 0.2296, 0.8], ["O", 0.798, 0.9684, 0.6343], ["O", 0.2997, 0.5463, 0.479], ["Al", 0.4703, 0.2139, 0.348], ["O", 0.99, 0.0366, 0.2144], ["O", 0.2561, 0.6547, 0.7196], ["O", 0.2046, 0.8658, 0.2896], ["O", 0.0671, 0.8911, 0.8963], ["Al", 0.7468, 0.7304, 0.3539], ["O", 0.4964, 0.7566, 0.536], ["Y", 0.2387, 0.5779, 0.5563], ["O", 0.0643, 0.8899, 0.7992], ["O", 0.8614, 0.4857, 0.8021], ["O", 0.4731, 0.5882, 0.2852], ["O", 0.0154, 0.8321, 0.4899], ["O", 0.7841, 0.4854, 0.6321], ["O", 0.7669, 0.054, 0.4242], ["Y", 0.0485, 0.2205, 0.7839], ["Al", 0.2399, 0.9116, 0.78], ["O", 0.9882, 0.1469, 0.5756], ["Al", 0.5543, 0.7609, 0.2801], ["Al", 0.3713, 0.4488, 0.4952], ["O", 0.1866, 0.4381, 0.8012], ["Y", 0.0699, 0.8524, 0.6519], ["O", 0.748, 0.8499, 0.4986], ["O", 0.4936, 0.3198, 0.5974], ["O", 0.2008, 0.6713, 0.4222], ["O", 0.0374, 0.5433, 0.8895], ["O", 0.5537, 0.0681, 0.4446], ["Al", 0.5773, 0.7237, 0.4854], ["O", 0.8847, 0.6014, 0.4309], ["O", 0.5422, 0.5534, 0.4786], ["Al", 0.9277, 0.1493, 0.6401], ["O", 0.6756, 0.1976, 0.7405], ["Al", 0.8326, 0.9561, 0.4458], ["Al", 0.5623, 0.5711, 0.7079], ["Al", 0.4827, 0.465, 0.6048], ["Al", 0.244, 0.6818, 0.6561], ["O", 0.6313, 0.6173, 0.5972], ["O", 0.3267, 0.5127, 0.376], ["O", 0.3196, 0.1009, 0.3867], ["O", 0.4313, 0.2045, 0.7468], ["Al", 0.1069, 0.2292, 0.4488], ["Al", 0.1517, 0.3818, 0.3701], ["Al", 0.2397, 0.8405, 0.4073], ["O", 0.0869, 0.1339, 0.8437], ["O", 0.0661, 0.3563, 0.4282], ["Y", 0.9406, 0.9376, 0.5464], ["O", 0.6055, 0.2875, 0.8253], ["O", 0.0675, 0.3786, 0.3164], ["Y", 0.9983, 0.4926, 0.4578], ["O", 0.4683, 0.2138, 0.5041], ["Al", 0.1309, 0.0139, 0.847], ["Y", 0.0846, 0.5491, 0.771], ["O", 0.9259, 0.4386, 0.7071], ["Y", 0.9658, 0.6941, 0.8519], ["O", 0.4449, 0.1039, 0.6674], ["O", 0.1, 0.0361, 0.3144], ["O", 0.2407, 0.1843, 0.6487], ["O", 0.9888, 0.0715, 0.4726], ["O", 0.1485, 0.228, 0.384], ["O", 0.5522, 0.2826, 0.4044], ["O", 0.4218, 0.4618, 0.6671], ["Al", 0.7558, 0.3094, 0.7973], ["O", 0.9088, 0.7615, 0.5932], ["O", 0.0322, 0.4099, 0.5297], ["O", 0.4189, 0.367, 0.8247], ["O", 0.3662, 0.6619, 0.6238], ["O", 0.9623, 0.6917, 0.7115], ["O", 0.5047, 0.774, 0.4346], ["Y", 0.6021, 0.9711, 0.364], ["Al", 0.5033, 0.1021, 0.7294], ["O", 0.2988, 0.0581, 0.8297], ["O", 0.0942, 0.3275, 0.6579], ["Al", 0.9199, 0.2496, 0.5528], ["O", 0.0904, 0.8344, 0.3856], ["Y", 0.4523, 0.9094, 0.5059], ["Al", 0.0719, 0.8683, 0.32], ["O", 0.0993, 0.5628, 0.6237], ["O", 0.2534, 0.8361, 0.6399], ["O", 0.7608, 0.5727, 0.887], ["O", 0.4134, 0.9482, 0.7628], ["Y", 0.884, 0.9784, 0.2835], ["Y", 0.4746, 0.7926, 0.7388], ["O", 0.244, 0.2972, 0.7398], ["Y", 0.6529, 0.5103, 0.8122], ["Al", 0.4583, 0.494, 0.3379], ["O", 0.9249, 0.9015, 0.7083], ["Al", 0.731, 0.169, 0.4575], ["Y", 0.6438, 0.2767, 0.569], ["O", 0.8407, 0.8281, 0.4091], ["H", 0.086, 0.0768, 0.2186], ["H", 0.1116, 0.4427, 0.2898], ["H", 0.6934, 0.7996, 0.2041], ["H", 0.8466, 0.1952, 0.3145], ["H", 0.7258, 0.5314, 0.9193], ["H", 0.1216, 0.5712, 0.9071], ["H", 0.0807, 0.9161, 0.9315], ["H", 0.9708, 0.4651, 0.908]]}, "structure_after_r2scan": {"lattice_angstrom": [[11.424, 0.0, 0.0], [-5.712, 9.894, 0.0], [0.0, 0.0, 26.507]], "sites_fractional": [["W", 0.1702, 0.7144, 0.0668], ["Se", 0.8353, 0.3799, 0.0035], ["Se", 0.8368, 0.3799, 0.1297], ["W", 0.3379, 0.0468, 0.0669], ["Se", 0.0024, 0.712, 0.0038], ["Se", 0.0032, 0.7137, 0.13], ["W", 0.169, 0.215, 0.067], ["Se", 0.8366, 0.8804, 0.0033], ["Se", 0.8377, 0.881, 0.129], ["W", 0.3372, 0.5465, 0.0667], ["Se", 0.0031, 0.2136, 0.0031], ["Se", 0.0022, 0.2148, 0.1297], ["W", 0.5027, 0.88, 0.0667], ["Se", 0.1711, 0.5477, 0.0039], ["Se", 0.1695, 0.5465, 0.1294], ["W", 0.5016, 0.3786, 0.0674], ["Se", 0.1713, 0.049, 0.0048], ["Se", 0.1702, 0.0469, 0.1293], ["W", 0.6698, 0.7143, 0.0665], ["Se", 0.3366, 0.3798, 0.0038], ["Se", 0.3356, 0.3801, 0.1304], ["W", 0.8372, 0.0475, 0.0665], ["Se", 0.5031, 0.7137, 0.0036], ["Se", 0.5025, 0.7134, 0.1296], ["W", 0.6696, 0.2133, 0.0668], ["Se", 0.3367, 0.8805, 0.0035], ["Se", 0.3366, 0.88, 0.1301], ["W", 0.8364, 0.5466, 0.067], ["Se", 0.5032, 0.2137, 0.0038], ["Se", 0.5033, 0.2127, 0.1303], ["W", 0.0028, 0.8795, 0.0666], ["Se", 0.6677, 0.5454, 0.0049], ["Se", 0.6696, 0.5472, 0.13], ["W", 0.0027, 0.3799, 0.0661], ["Se", 0.6696, 0.0467, 0.0037], ["Se", 0.6701, 0.0465, 0.1299], ["Al", 0.7744, 0.1107, 0.7473], ["Al", 0.3154, 0.1235, 0.6939], ["O", 0.7934, 0.0902, 0.3153], ["O", 0.6712, 0.8205, 0.3339], ["Al", 0.2255, 0.1517, 0.3504], ["Al", 0.7836, 0.9059, 0.6987], ["Al", 0.776, 0.5841, 0.5855], ["O", 0.7625, 0.1589, 0.5232], ["Al", 0.1685, 0.8629, 0.5167], ["O", 0.9049, 0.1221, 0.7087], ["Al", 0.3372, 0.4255, 0.786], ["Al", 0.2477, 0.3248, 0.6751], ["O", 0.2274, 0.7499, 0.5298], ["O", 0.6968, 0.9367, 0.7514], ["O", 0.4775, 0.8524, 0.2864], ["O", 0.4935, 0.015, 0.5721], ["O", 0.3765, 0.8785, 0.3696], ["O", 0.7918, 0.3287, 0.4473], ["Al", 0.4334, 0.2165, 0.8108], ["O", 0.1625, 0.7383, 0.807], ["O", 0.3501, 0.4247, 0.5622], ["O", 0.2909, 0.9406, 0.4641], ["Al", 0.8293, 0.517, 0.6968], ["Y", 0.5859, 0.7861, 0.6117], ["O", 0.5214, 0.9015, 0.667], ["Y", 0.6755, 0.4518, 0.4489], ["O", 0.7397, 0.4726, 0.5327], ["O", 0.164, 0.9723, 0.5644], ["Al", 0.3351, 0.6285, 0.4217], ["O", 0.2545, 0.2704, 0.4822], ["O", 0.2043, 0.9615, 0.7179], ["O", 0.8234, 0.7061, 0.8018], ["O", 0.3854, 0.3019, 0.3284], ["Al", 0.4343, 0.1257, 0.4425], ["O", 0.6326, 0.7359, 0.6901], ["Y", 0.3026, 0.1917, 0.556], ["O", 0.69, 0.8275, 0.2359], ["Al", 0.3705, 0.9171, 0.3039], ["O", 0.4784, 0.575, 0.7631], ["O", 0.6182, 0.5572, 0.3687], ["Al", 0.9905, 0.4011, 0.6516], ["Al", 0.9546, 0.7654, 0.4292], ["Al", 0.4259, 0.9549, 0.6317], ["Al", 0.9387, 0.7939, 0.7542], ["O", 0.6786, 0.5088, 0.725], ["O", 0.4921, 0.0951, 0.3113], ["O", 0.8877, 0.7785, 0.3122], ["O", 0.8689, 0.2555, 0.6172], ["O", 0.8587, 0.2224, 0.7991], ["O", 0.8013, 0.9611, 0.6334], ["O", 0.2975, 0.5382, 0.479], ["Al", 0.4688, 0.2071, 0.3475], ["O", 0.99, 0.0515, 0.2156], ["O", 0.2568, 0.6501, 0.7202], ["O", 0.2024, 0.8571, 0.2894], ["O", 0.0742, 0.8928, 0.8964], ["Al", 0.7449, 0.7226, 0.3533], ["O", 0.4951, 0.747, 0.5359], ["Y", 0.2383, 0.5698, 0.5567], ["O", 0.0674, 0.8894, 0.7989], ["O", 0.8615, 0.4791, 0.8013], ["O", 0.4731, 0.5812, 0.2852], ["O", 0.0145, 0.8252, 0.4893], ["O", 0.7888, 0.4832, 0.633], ["O", 0.7653, 0.0451, 0.4236], ["Y", 0.052, 0.2182, 0.7842], ["Al", 0.2428, 0.9074, 0.7793], ["O", 0.9935, 0.1411, 0.5755], ["Al", 0.553, 0.7537, 0.2804], ["Al", 0.3694, 0.4409, 0.4949], ["O", 0.1893, 0.4346, 0.8012], ["Y", 0.0692, 0.8378, 0.6513], ["O", 0.747, 0.8416, 0.4983], ["O", 0.4925, 0.3109, 0.5963], ["O", 0.199, 0.663, 0.4216], ["O", 0.0342, 0.5336, 0.8865], ["O", 0.5529, 0.06, 0.4449], ["Al", 0.5762, 0.7149, 0.4852], ["O", 0.8835, 0.5931, 0.4308], ["O", 0.5404, 0.5447, 0.4784], ["Al", 0.9322, 0.1422, 0.64], ["O", 0.6771, 0.1884, 0.7388], ["Al", 0.8314, 0.9476, 0.4454], ["Al", 0.5641, 0.5648, 0.7079], ["Al", 0.4838, 0.4572, 0.6041], ["Al", 0.2448, 0.6736, 0.6564], ["O", 0.6324, 0.6093, 0.5963], ["O", 0.3245, 0.5044, 0.3759], ["O", 0.318, 0.095, 0.3864], ["O", 0.4323, 0.196, 0.7449], ["Al", 0.1047, 0.2214, 0.4483], ["Al", 0.1487, 0.3739, 0.3697], ["Al", 0.2374, 0.8316, 0.4066], ["O", 0.0957, 0.1356, 0.8439], ["O", 0.0631, 0.3482, 0.428], ["Y", 0.9405, 0.93, 0.5464], ["O", 0.6082, 0.28, 0.8232], ["O", 0.0664, 0.3721, 0.3156], ["Y", 0.9959, 0.485, 0.4588], ["O", 0.4669, 0.2077, 0.503], ["Al", 0.137, 0.0135, 0.8465], ["Y", 0.0859, 0.5458, 0.7715], ["O", 0.926, 0.4294, 0.7078], ["Y", 0.9719, 0.695, 0.853], ["O", 0.4448, 0.0947, 0.6657], ["O", 0.0972, 0.0278, 0.3142], ["O", 0.2417, 0.1788, 0.6485], ["O", 0.987, 0.0636, 0.4721], ["O", 0.1466, 0.2206, 0.3836], ["O", 0.5522, 0.274, 0.4036], ["O", 0.425, 0.4552, 0.6668], ["Al", 0.7582, 0.303, 0.7947], ["O", 0.9097, 0.754, 0.5925], ["O", 0.0311, 0.4023, 0.5304], ["O", 0.4254, 0.3642, 0.8229], ["O", 0.3674, 0.6541, 0.6244], ["O", 0.9672, 0.683, 0.7135], ["O", 0.502, 0.7657, 0.4349], ["Y", 0.6008, 0.9644, 0.3634], ["Al", 0.5048, 0.0934, 0.7275], ["O", 0.3033, 0.054, 0.8283], ["O", 0.0965, 0.3217, 0.6583], ["Al", 0.9206, 0.241, 0.5531], ["O", 0.0882, 0.8257, 0.385], ["Y", 0.448, 0.8962, 0.5041], ["Al", 0.0694, 0.86, 0.3195], ["O", 0.099, 0.5556, 0.6245], ["O", 0.2554, 0.8277, 0.639], ["O", 0.7683, 0.5661, 0.8881], ["O", 0.4149, 0.9412, 0.7617], ["Y", 0.8819, 0.9724, 0.2833], ["Y", 0.4768, 0.7851, 0.7377], ["O", 0.2465, 0.2934, 0.7401], ["Y", 0.6603, 0.5043, 0.8132], ["Al", 0.4564, 0.4868, 0.3381], ["O", 0.9244, 0.8884, 0.7069], ["Al", 0.7304, 0.1589, 0.458], ["Y", 0.6375, 0.2641, 0.5652], ["O", 0.8394, 0.8197, 0.4085], ["H", 0.0861, 0.0924, 0.2204], ["H", 0.1081, 0.4394, 0.2899], ["H", 0.6949, 0.7745, 0.2089], ["H", 0.8433, 0.1874, 0.3121], ["H", 0.7359, 0.5162, 0.9191], ["H", 0.1105, 0.553, 0.9081], ["H", 0.0799, 0.9195, 0.9311], ["H", 0.9592, 0.4513, 0.8999]]}, "definitions": "The barrier for holes is the channel's valence edge less the insulator's, and that for electrons is the insulator's conduction edge less the channel's. By our own rule, the glass's valence edge passes over one filled level for every 20 anions, which in oxides usually puts it 0.2 to 0.7 eV under the highest, and with nitrogen can put it further. Its conduction edge passes over up to as many empty levels that are spread over fewer than ten atoms.", "run_times": ["r²SCAN and HSE06 on the channel in our DFT code, 2 runs (3 to 12 atoms): 24 to 45 s each on 16 vCPUs (AMD EPYC, Intel Xeon).", "melt, quench and vibrations of the glass with PET-MAD, 6 runs (115 atoms): 1,015 to 2,264 s each on 4 vCPUs (AMD EPYC, Intel Xeon).", "r²SCAN relaxation of the glass in our DFT code, 6 runs (115 atoms): 102 to 998 s each on 16 vCPUs (AMD EPYC, Intel Xeon).", "levels of the glass in our DFT code, once with HSE06 and twice with dielectric-dependent PBE0, 6 runs (115 atoms): 194 to 282 s each on 16 vCPUs (AMD EPYC, Intel Xeon).", "melt and quench of the film with PET-MAD, 16 runs (147 atoms): 1,697 to 2,931 s each on 4 vCPUs (AMD EPYC).", "relaxation of the sheet on the film with PET-MAD and D3, 16 runs (183 atoms): 533 to 839 s each on 4 vCPUs (AMD EPYC).", "r²SCAN+rVV10 relaxation of the stack in our DFT code, 16 runs (183 atoms): 62 to 148 s each on 16 vCPUs (AMD EPYC, Intel Xeon)."]}